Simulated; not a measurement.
{"formula": "Ti2Mn2RuIrSi2", "space_group": "P-4m2", "property": "magnetic ground state among collinear orders", "method": {"name": "r²SCAN", "program": "dft", "known_error": "On metals of V to Ni other than oxides and halides in our tests, it told rightly whether a magnet has a net moment or is an antiferromagnet in 82 of 96, made strong magnets' net moments 14% too large on average, and gave moments to 13 of 22 that have no magnetic order. Its competing phases and elements may have used any of our builds. Put on one zero, their energies agreed within 0.13 meV per atom in nine of ten, but about one magnetic run in fifty ended in another state."}, "notes": ["The moments are spins alone, and a site's is that within a sphere whose radius is about 0.4 of its atom's shortest bond.", "A label such as Mn1 counts that element's sites, in the structure's order.", "The values with spin–orbit coupling rest on a further run, with no atom moved and the spins started along c. All the others leave it out.", "Moments that are too large can reverse the polarisation's sign, as they do in iron.", "In our tests r²SCAN made most magnetic metals' net moments too large, a few by over half. A weak moment can be several times too large, and even a large one may not be real."], "caution": "Some of these results are doubtful; see the notes after them.", "values": {"magnetic_order": "ferromagnetic", "kind_of_order_is_decided_in_this_method": true, "net_moment_μB_per_formula_unit": 0.92, "magnetisation_T": 0.11, "site_moments_μB": {"Ti": -0.14, "Mn1": 0.38, "Mn2": 0.75, "Ru": 0.11, "Ir": 0.04}, "spin_polarisation_at_fermi_level_percent": -86, "with_spin_orbit": {"sizes_of_spin_moments_μB": {"Mn": {"from": 0.42, "to": 0.73}}, "net_spin_moment_μB_per_formula_unit": 0.93}, "without_it_on_the_same_k_points": {"sizes_of_spin_moments_μB": {"Mn": {"from": 0.42, "to": 0.74}}, "net_spin_moment_μB_per_formula_unit": 0.93}, "list_of_orders": [{"order": "parallel spins", "energy_meV_per_magnetic_atom": 0}, {"order": "spins opposed in 1/4 of the Mn1–Mn2 pairs at 4.15 Å, half of the Mn2–Mn2 pairs at 4.15 Å and 1/3 at 5.87 Å", "energy_meV_per_magnetic_atom": 11.4}, {"order": "spins opposed in half of the Mn2–Mn2 pairs at 4.15 Å and 2/3 at 5.87 Å (0.9 μB on only half of the Mn)", "energy_meV_per_magnetic_atom": 14.5}]}, "structure": {"cell": {"a": 4.154, "c": 5.865}, "sites": [["Ti", "2g", 0, 0.5, 0.2452], ["Mn", "1a", 0, 0, 0], ["Mn", "1c", 0.5, 0.5, 0.5], ["Ru", "1b", 0.5, 0.5, 0], ["Ir", "1d", 0, 0, 0.5], ["Si", "2g", 0, 0.5, 0.7546]], "relaxed_in": "r²SCAN", "starting_structure": "a calculated one from the Open Quantum Materials Database"}, "ground_state": {"method": "r²SCAN", "program": "dft", "energy_above_hull_meV_per_atom": 103}, "notes_on_the_results": {"notes": ["By their coarse meshes of k-points, the list's energies can be several meV off.", "The polarisation is averaged over about 0.1 eV, and is negative since it favours the minority spin.", "This is the lowest state found from 16 collinear starts. The list's distances and energies, per Mn, are from rougher runs with fewer k-points, on the structure relaxed from parallel spins. With the two compared states relaxed and with the full k-points, the best other state (spins opposed in half of the Mn2–Mn2 pairs at 4.15 Å and 1/3 at 5.87 Å) lies 10.6 meV per Mn higher. The list leaves out further states, from +14.5 up."]}}